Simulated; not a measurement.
{"formula": "CuCrF5", "space_group": "C2/c", "property": "magnetic ground state among collinear orders", "method": {"name": "r²SCAN+U (U = 1 eV on Cr)", "program": "dft", "known_error": "On oxides and halides with a U in our tests, it told rightly whether a magnet has a net moment or is an antiferromagnet in 158 of 184, missed measured ordered moments by 0.3 μB on average, and gave an order to 10 of 11 that really have none. Its competing phases and elements may have used one too. Put on one zero, their energies agreed within 0.13 meV per atom in nine of ten, but about one magnetic run in fifty ended in another state."}, "notes": ["The moments are spins alone, and a site's is that within a sphere whose radius is about 0.4 of its atom's shortest bond.", "A label such as F3 counts that element's sites, in the structure's order."], "caution": "Some of these results are doubtful; see the notes after them.", "values": {"magnetic_order": "antiferromagnetic", "kind_of_order_is_decided_in_this_method": true, "net_moment_μB_per_formula_unit": 0.0, "site_moments_μB": {"Cu": [0.78, -0.78], "Cr": [2.39, -2.39], "F3": [0.06, -0.06]}, "list_of_orders": [{"order": "the ground state's order (spins opposed in all of the Cr–Cu pairs at 3.47 Å, none of the Cr–Cr pairs at 3.68 Å, none of the Cr–Cu pairs at 3.72 Å and all at 3.74 Å)", "energy_meV_per_magnetic_atom": -13.0}, {"order": "spins opposed in 3/4 of the Cr–Cu pairs at 3.47 Å, half of the Cr–Cr pairs at 3.68 Å, 1/4 of the Cr–Cu pairs at 3.72 Å and 3/4 at 3.74 Å", "energy_meV_per_magnetic_atom": -8.9}, {"order": "spins opposed in half of the Cr–Cu pairs at 3.47 Å, all of the Cr–Cr pairs at 3.68 Å, none of the Cr–Cu pairs at 3.72 Å and half at 3.74 Å", "energy_meV_per_magnetic_atom": -7.9}, {"order": "Cr opposed to Cu (spins opposed in all of the Cr–Cu pairs at 3.47 Å, none of the Cr–Cr pairs at 3.68 Å, all of the Cr–Cu pairs at 3.72 Å and all at 3.74 Å)", "energy_meV_per_magnetic_atom": -6.1}, {"order": "parallel spins", "energy_meV_per_magnetic_atom": 0}]}, "structure": {"cell": {"a": 8.289, "b": 6.191, "c": 7.346, "beta": 116.18}, "sites": [["Cu", "4e", 0, 0.4733, 0.25], ["Cr", "4a", 0, 0, 0], ["F", "4e", 0, 0.0939, 0.25], ["F", "8f", 0.0253, 0.2983, 0.9654], ["F", "8f", 0.253, 0.0445, 0.6377]], "relaxed_in": "r²SCAN+U (U = 1 eV on Cr)", "starting_structure": "a calculated one from the Open Quantum Materials Database"}, "ground_state": {"method": "r²SCAN+U", "program": "dft", "energy_above_hull_meV_per_atom": 58}, "notes_on_the_results": {"notes": ["By their coarse meshes of k-points, the list's energies can be several meV off.", "Spins are opposed in all of the Cr–Cu pairs at 3.46 Å and in none of the Cr–Cr pairs at 3.67 Å. The spins form alternating (010) layers, 3.1 Å apart. The pairs that F bridges at over 140° are Cr–F–Cr at 3.67 Å (145°), all parallel; Cr–F–Cu at 3.72 Å (167°), all parallel; and Cr–F–Cu at 3.74 Å (143°), all opposed.", "This is the lowest state found from 14 collinear starts. The list's distances and energies, per Cu or Cr atom, are from rougher runs with fewer k-points, on the structure relaxed from parallel spins. With the two compared states relaxed and with the full k-points, this state lies 13.3 meV per Cu or Cr atom below parallel spins. The list leaves out further states, from −5.5 up.", "The crystal has moments on Cu, which has no U, and in our tests on such compounds the gap in r²SCAN+U was typically a third of HSE06's."]}}